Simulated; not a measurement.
{"formula": "ThGeO4", "space_group": "I4_1/amd", "property": "band gap under pressure", "method": {"name": "r²SCAN, from cells of slightly less and more volume with the shape and atoms relaxed, at 0 K", "program": "dft", "known_error": "In our tests of r²SCAN on nine mostly stiff crystals without moments, the gap's dE/d ln V was on average 1.0 eV from the measured one and its dE/dP 7 meV per GPa, though a soft crystal's error per GPa can be many times that."}, "notes": ["The slopes leave out spin–orbit coupling, which can change them.", "The remaining notes are on the crystal's structure and ground state.", "The gap in r²SCAN is typically 20 to 30% too narrow, by our tests."], "structure": {"origin_choice": 2, "cell": {"a": 7.258, "c": 6.556}, "sites": [["Th", "4a", 0, 0.75, 0.125], ["Ge", "4b", 0, 0.25, 0.375], ["O", "16h", 0, 0.0682, 0.1981]], "relaxed_in": "r²SCAN", "starting_structure": "a measured one from the Crystallography Open Database"}, "values": {"gap_slope_with_pressure_meV_per_GPa": 18.6, "gap_slope_with_log_volume_eV": -3.09, "least_direct_gap_slope_with_log_volume_eV": -4.06, "hydrostatic_bulk_modulus_GPa": 166}, "measured": ["The measured bulk modulus is 184 GPa, at room temperature, by high-pressure x-ray diffraction, on a powder (Errandonea et al., arXiv:1007.0119, 2010).", "Another published value of the bulk modulus is 166 GPa, by high-pressure diffraction (Achary et al., Journal of Physics: Conference Series, 2012).", "A bulk modulus that is fitted to volumes under pressure depends on how fast the fit lets it rise with pressure, and can be off by several per cent. At room temperature it also tends to lie below its value at 0 K.", "Measured: bulk modulus 184 GPa (zircon, 300 K, high-pressure powder x-ray diffraction).", "Measured: bulk modulus 186 GPa (zircon)."], "ground_state": {"method": "r²SCAN", "program": "dft", "energy_above_hull_meV_per_atom": 0, "band_gap_eV": 4.71, "band_gap_with_spin_orbit_eV": 4.64, "magnetic_order": "none"}, "notes_on_the_results": {"notes": ["With 2% less and more volume (steps of 0.02 in ln V), and the shape and atoms relaxed, the pressure changes by +3.51 and −3.14 GPa, which is a bulk modulus of 166 GPa. Each 1% of volume changes a by 0.40% and c by 0.19%.", "The r²SCAN gap changes by +59 meV when squeezed and by −65 meV when stretched, so dE/d ln V is −3.09 eV and dE/dP is 18.6 meV per GPa.", "The least direct gap changes by +79 meV when squeezed and by −84 meV when stretched, so its dE/d ln V is −4.06 eV and its dE/dP is 24.4 meV per GPa."]}, "run_times": {"this_property": ["r²SCAN relaxation in a fixed cell, 5 runs (12 atoms, 6×6×6 k-mesh): from 6 s (1 step) to 12 s (3 steps) on 16 vCPUs (AMD EPYC), summing to 48 s.", "r²SCAN single point with band energies, 3 runs (12 atoms, 4×4×4 k-mesh, bands at 38 k-points): 9 to 13 s each on 4 vCPUs (AMD EPYC), summing to 32 s.", "Together these used 15 vCPU-minutes."]}}